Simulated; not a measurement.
{"formula": "Sr5Ca3Si4", "space_group": "Pm", "property": "large polarons", "method": {"name": "r²SCAN, by Fröhlich's model and Feynman's solution of it, from the band masses, the Born charges and the vibrations at Γ", "program": "dft", "known_error": "In our tests on six simple semiconductors and halides, the electrons' coupling lay within 20% of the value that follows from measurements in five (listed by Devreese, arXiv:cond-mat/0004497) and was half of it in CuCl (whose measured phonon we took from memory), and holes, edges of d or f bands and compounds of Pb, Bi or Po weren't tested."}, "notes": ["Masses are in electron masses, at the polar phonons' energy from each band edge, and α is the Fröhlich coupling. The model leaves out short-range forces, which can trap a carrier whatever its α."], "caution": "Some of these results are doubtful; see the notes after them.", "values": {"electron_frohlich_coupling": 0.514, "electron_polaron_binding_meV": 14, "electron_polaron_mass_m_e": 0.28, "hole_frohlich_coupling": 0.979, "hole_polaron_binding_meV": 27, "hole_polaron_mass_m_e": 1.0, "mean_longitudinal_polar_phonon_meV": 28}, "structure": {"cell": {"a": 8.112, "b": 4.983, "c": 9.218, "beta": 90.7}, "sites": [["Sr", "1a", 0, 0, 0], ["Sr", "1a", 0.1273, 0, 0.3999], ["Sr", "1a", 0.4943, 0, 0.1363], ["Sr", "1b", 0.4601, 0.5, 0.4981], ["Sr", "1b", 0.9493, 0.5, 0.649], ["Ca", "1a", 0.62, 0, 0.7482], ["Ca", "1b", 0.329, 0.5, 0.894], ["Ca", "1b", 0.8246, 0.5, 0.244], ["Si", "1a", 0.2434, 0, 0.7261], ["Si", "1a", 0.7327, 0, 0.4264], ["Si", "1b", 0.2084, 0.5, 0.2074], ["Si", "1b", 0.7077, 0.5, 0.9245]], "relaxed_in": "r²SCAN", "starting_structure": "a calculated one from the Materials Project"}, "ground_state": {"method": "r²SCAN", "program": "dft", "energy_above_hull_meV_per_atom": 4, "magnetic_order": "none"}, "notes_on_the_results": {"notes": ["ε∞ is 12.27 and ε₀ is 24.9, and 1/ε∞ − 1/ε₀, as a mean over directions, is 0.0413. The longitudinal polar modes that screen most lie between 16 and 33 meV.", "Electrons, at Γ: the conductivity mass is 0.25, and α uses ⟨√m⟩² = 0.31. Summed over the polar modes, α is 0.51, and with a mean phonon of 28 meV the length √(ħ/2mω) is 21.1 Å. The polaron is bound by 14.3 meV, and its mass is 0.28. With the band's anisotropy, the coupling adds to the polaron's mass, to first order, as α = 0.66 would in a round band. By direction and band, the masses run from about 0.11 to 0.68 or more, so one mass stands for them only roughly.", "Holes, at Γ: the conductivity mass is 0.83, and α uses ⟨√m⟩² = 1.1, over 2 bands. Summed over the polar modes, α is 0.98, and with a mean phonon of 28 meV the length √(ħ/2mω) is 11.1 Å. The polaron is bound by 27.4 meV, and its mass is 1.0. With the band's anisotropy, the coupling adds to the polaron's mass, to first order, as α = 1.22 would in a round band. By direction and band, the masses run from about 0.12 to 9.9 or more, so one mass stands for them only roughly. The band is no ellipsoid, and by a rough estimate its warping could change the polaron's mass by a tenth to a fifth.", "Each band within 0.12 eV of an edge is calculated out to 0.4 Å⁻¹ from it, and interpolated smoothly between the calculated directions. The conductivity mass is from the carriers' mean squared speed in those bands, by Boltzmann's weights. Their kT is set to two fifths of the phonons' energy, so that a parabolic band's current would be carried at that energy.", "For the coupling and the range of masses, a band is taken as a parabola in each direction, which understates α and the polaron's mass where it flattens further out. Where it doesn't reach the phonons' energy, the parabola is fitted where it comes nearest to that, and is rough. In the coupling, a split-off band counts by its Boltzmann factor at 300 K, or is left out if it's over 0.04 eV away and flat in some direction. A polaron's mass is the conductivity mass times the factor that Feynman's whole solution gives for the ellipsoid that best fits its band.", "With so narrow a calculated gap, ε∞ and a light band's mass can be far off, and the polarons' values with them.", "The remaining notes are on the crystal's structure and ground state.", "At its size, the gap in r²SCAN is typically 20 to 40% too narrow, by our tests, and can be under half the real one."]}, "run_times": {"this_property": ["r²SCAN DFPT Γ-point phonons, permittivity and Born charges with their ground state (12 atoms, 96 k-points, further k-points of its own for the field's response): 10 s on one H100 GPU.", "r²SCAN single point with band energies (12 atoms, 60 k-points, bands at 105 k-points): 12 s on 16 vCPUs (AMD EPYC).", "r²SCAN single point with band energies (12 atoms, 60 k-points, bands at 169 k-points): 61 s on 4 vCPUs (Intel Xeon).", "Together these used 7.3 vCPU-minutes and 10 s of an H100."]}}